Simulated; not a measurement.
{"formula": "MgGa2S4", "space_group": "C2/c", "property": "the electronic permittivity and Born charges in a chosen functional, on the same structure", "method": {"name": "the electrons' response, starting from the crystal as relaxed in r²SCAN", "program": "our DFT code", "settings": {"functional": "hse06"}, "run_in": "HSE06", "by_quantity": ["birefringence: HSE06, on the structure from r²SCAN, of the electrons alone, at long wavelengths; in size", "electronic permittivity: HSE06, on the structure from r²SCAN", "refractive index: HSE06, on the structure from r²SCAN, of the electrons alone, at long wavelengths"], "in_general": "Perturbation theory in the chosen functional, with no U, gives the electrons' response to a uniform field, with local fields and exchange and correlation. The structure and magnetic order stay the ground state's, so a difference between functionals is the electrons' alone. Against about 20 crystals' measurements, the mean permittivity in PBEsol was typically 10% high, in r²SCAN 4% high and in HSE06 2% off, more at narrow gaps. Our DFT code, or in a repeat VASP, gives the permittivity and the Born charges, and our own scripts impose the crystal's symmetry and the charges' sum rule, and take square roots for the indices.", "caveats": ["Those differ slightly, which adds to the error of any difference between the runs, and can by itself fail a check."]}, "caution": "Some of these results are doubtful; see the notes after them.", "structure": {"cell": {"a": 12.861, "b": 22.63, "c": 6.411, "beta": 108.52}, "sites": [["Mg", "4e", 0, 0.044, 0.25], ["Mg", "4e", 0, 0.2188, 0.25], ["Mg", "4e", 0, 0.8699, 0.25], ["Ga", "8f", 0.1859, 0.2996, 0.8546], ["Ga", "8f", 0.2107, 0.3748, 0.3838], ["Ga", "8f", 0.215, 0.4597, 0.8849], ["S", "8f", 0.1061, 0.0442, 0.9802], ["S", "8f", 0.1078, 0.1325, 0.4803], ["S", "8f", 0.117, 0.3025, 0.4894], ["S", "8f", 0.1281, 0.217, 0.9959], ["S", "8f", 0.13, 0.3821, 0.0029], ["S", "8f", 0.1384, 0.4594, 0.5022]], "relaxed_in": "r²SCAN", "starting_structure": "a calculated one from the Materials Project"}, "values": {"electronic_permittivity_in_HSE06": 5.0, "refractive_index_in_HSE06": 2.236, "birefringence_in_HSE06": 0.076}, "notes_on_the_results": {"notes": ["Our DFT code calculated the response to a field by perturbation theory in HSE06, on the structure from r²SCAN. The field's k-mesh was a little too coarse. So the response is corrected by two thirds of the change that r²SCAN shows from that mesh to a converged one, since HSE06's electronic permittivity changed by about that share in our tests. Uncorrected, its mean is 4.95.", "Electronic permittivity ε∞, with the ions held: 5.03 along b, and from 4.82 to 5.16 in the plane of a and c, with a mean of 5.00. Well below the gap and above the vibrations, the mean gives a refractive index of 2.236, and the birefringence is 0.076.", "Born charges in e, as means over directions, with their range over an element's sites: Mg +2.22 to +2.59, Ga +2.51 to +2.61, S −1.93 to −1.82."], "on_the_method": {"caveats": ["Our DFT code calculated the response to a field by perturbation theory in HSE06, on the structure from r²SCAN. The field's k-mesh was a little too coarse. So the response is corrected by two thirds of the change that r²SCAN shows from that mesh to a converged one, since HSE06's electronic permittivity changed by about that share in our tests."]}}, "run_times": {"this_calculation": ["Our DFT code, HSE06 single point (42 atoms, 9 k-points): 1.9 min on 16 vCPUs (Intel Xeon).", "Our DFT code, HSE06 DFPT permittivity and Born charges with their ground state (42 atoms, 9 k-points): 32 min on 32 vCPUs (AMD EPYC).", "Our DFT code, r²SCAN DFPT permittivity and Born charges with their ground state (42 atoms, 9 k-points): 3.2 min on 16 vCPUs (AMD EPYC).", "Our DFT code, r²SCAN DFPT permittivity and Born charges with their ground state (42 atoms, 20 k-points, 20-point k-mesh for the density and further k-points of its own for the field's response): 83 s on 16 vCPUs (AMD EPYC).", "Together these used 19 vCPU-hours."]}}